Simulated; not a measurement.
{"formula": "HfFeCo4", "space_group": "F-43m", "property": "relaxed structure and formation energy", "method": {"name": "r²SCAN", "program": "dft", "known_error": "On magnetic metals in our tests, it missed measured formation enthalpies by 0.08 eV per atom and volumes by 2% on average. Its competing phases and elements may have used any of our builds. Put on one zero, their energies agreed within 0.13 meV per atom in nine of ten, but about one magnetic run in fifty ended in another state."}, "notes": ["A learned potential took the relaxation's first steps, and DFT finished it. No distortion of lower symmetry was looked for, except any that an order of spins or orbitals brings, so the crystal may be unstable against one.", "The values with spin–orbit coupling rest on a further run, with no atom moved and the spins started along c. All the others leave it out.", "The hull is built from a list of measured and predicted phases of these elements, in the same method. Most of those were relaxed by a learned potential and then loosely by DFT, which in a few left the potential's cell as it was.", "In our tests the cohesive energies of 22 transition metals missed by 0.4 eV per atom on average, and a compound carries its elements' errors in proportion.", "The states at the Fermi level are averaged over about 0.1 eV.", "The formation energy is relative to hcp Hf, ferromagnetic bcc Fe and ferromagnetic fcc Co (lower in r²SCAN than its usual form).", "Our list of phases has no other structure of this formula, so none was compared.", "r²SCAN puts the magnetic metals Cr, Fe and Co too low in energy beside many of their compounds, so one that has been made can seem unstable, most of all where that element is among its competing phases. In our tests, the formation energies of CoSb, Co₂P, Zr₂Co, HfCo₂, FeGe, FeSi and Cr₃Si lay about 0.1 to 0.2 eV per atom above measured ones, but those of Pt's alloys with Cr or Fe (CrPt₃, FePt, FePt₃ and Fe₃Pt) lay about as far below.", "r²SCAN can give a metal moments that are too large, or that the real one lacks, and can choose the wrong order."], "structure": {"cell": {"a": 6.709}, "sites": [["Hf", "4a", 0, 0, 0], ["Fe", "4c", 0.25, 0.25, 0.25], ["Co", "16e", 0.6248, 0.6248, 0.6248]], "relaxed_in": "r²SCAN", "before_relaxation": {"source": "a calculated one from the Alexandria database", "space_group": "F-43m", "cell": {"a": 6.721}, "sites": [["Hf", "4a", 0, 0, 0], ["Fe", "4c", 0.25, 0.25, 0.25], ["Co", "16e", 0.6245, 0.6245, 0.6245]]}}, "values": {"formation_energy_eV_per_atom": -0.17, "energy_above_hull_meV_per_atom": 63, "cohesive_energy_eV_per_atom": 5.16, "band_gap_eV": 0.0, "states_at_fermi_level_per_eV_per_atom": 0.64, "unenhanced_sommerfeld_coefficient_mJ_per_K2_per_mol_of_atoms": 1.51, "density_g_per_cm3": 10.34, "volume_Å3_per_atom": 12.58, "magnetic_order": "ferromagnetic", "kind_of_order_is_decided_in_this_method": true, "net_moment_μB_per_formula_unit": 8.74, "formation_energy_with_spin_orbit_eV_per_atom": -0.172, "band_gap_with_spin_orbit_eV": 0.0, "states_at_fermi_level_with_spin_orbit_per_eV_per_atom": 0.69, "dimensions_of_bonding": 3, "is_polar": false, "nearest_neighbours_Å": {"Co–Co": 2.37, "Fe–Co": 2.78, "Hf–Co": 2.78}, "neighbours": {"Hf": "12 Co at 2.78 Å and 4 Fe at 2.91 Å", "Fe": "12 Co at 2.78 Å and 4 Hf at 2.91 Å", "Co": "6 Co (3 at 2.37 and 3 at 2.38 Å), 3 Fe at 2.78 Å and 3 Hf at 2.78 Å [icosahedron]"}, "lowest_mixture_of_other_formulas": [{"formula": "Hf6Co23", "space_group": "Fm-3m", "share_of_atoms": 0.569, "formation_energy_eV_per_atom": -0.211, "structure_is_from": "the Materials Project"}, {"formula": "FeCo", "space_group": "Pm-3m", "share_of_atoms": 0.333, "formation_energy_eV_per_atom": -0.219, "structure_is_from": "the Materials Project"}, {"formula": "HfCo", "space_group": "Pm-3m", "share_of_atoms": 0.098, "formation_energy_eV_per_atom": -0.412, "structure_is_from": "the Materials Project"}], "energy_above_that_mixture_meV_per_atom": 63}, "notes_on_the_results": {"notes": ["The relaxed crystal is itself among the listed phases, one from Alexandria."]}, "run_times": {"relaxation_and_ground_state": ["The learned potential PET-OMat, first guess at the structure, which DFT may not use (6 atoms): 9 s on 4 vCPUs (Intel Xeon).", "r²SCAN single point, 2 runs (6 atoms, spin-polarised): 17 s (432 k-points, light settings) and 21 s (5×5×5 k-mesh) on 4 vCPUs.", "r²SCAN relaxation (6 atoms, 8×8×8 k-mesh, spin-polarised, 6 steps): 18 s on 4 vCPUs (AMD EPYC).", "r²SCAN relaxation, 6 runs (12 atoms, 256 k-points, spin-polarised): from 11 s to 29 s (both of those: 2 steps) on 16 vCPUs, summing to 1.9 min.", "r²SCAN single point, 12 runs: from 7 s (6 atoms, 432 k-points, spin-polarised, light settings) to 55 s (12 atoms, 216 k-points, spin-polarised, light settings) on 4 vCPUs, summing to 4.5 min.", "r²SCAN single point, 3 runs (12 atoms, spin-polarised): from 20 s (216 k-points, light settings) to 23 s (578 k-points) on 16 vCPUs, summing to 64 s.", "r²SCAN single point with band energies (6 atoms, 11×11×11 k-mesh, bands at 108 k-points, spin-polarised): 23 s on 4 vCPUs (AMD EPYC).", "r²SCAN single point with density of states (6 atoms, 6×6×6 k-mesh, 12×12×12 k-mesh for the density of states, spin-polarised): 26 s on 4 vCPUs (Intel Xeon).", "r²SCAN+SOC single point with density of states (6 atoms, 6×6×6 k-mesh, 12×12×12 k-mesh for the density of states): 22 s on 16 vCPUs (Intel Xeon).", "Together these used 79 vCPU-minutes."]}}